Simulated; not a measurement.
{"formula": "LiNO3·3H2O", "space_group": "Cmcm", "property": "surface energy and band edges", "of": {"face": "(1 1 0)", "termination": "H, with OH at 0.15 Å beneath it as cut"}, "method": {"name": "r²SCAN+rVV10 on a slab, with HSE06 for the band edges that are marked so", "program": "dft", "known_error": "In our tests on ten faces, ionisation energies were on average 0.4 eV off in HSE06 and 0.8 in r²SCAN, and up to 1.1 and 1.7 too low (MgO), and seven faces' affinities 0.3 and 0.4 eV off on average, and up to 0.9 and 1.2; the surface energy is untested."}, "notes": ["The band edges are the crystal's own, and leave out the face's states in the gap.", "Layers, chains or molecules can stay where the learned potential left them, with forces under the limit, so the outer atoms' moves are unsure.", "The cut breaks only hydrogen bonds, 9.5 H···O (1.81 to 1.83 Å) per nm², for the two new faces together.", "The slab is bare and stoichiometric. A learned potential (PET-OMat) chose its cut and starting positions, from which r²SCAN+rVV10 relaxed it, with its middle held. A reconstruction may have been missed.", "The remaining notes are on the crystal's structure and ground state.", "The gap in r²SCAN+rVV10 is typically 20 to 30% too narrow, by our tests."], "values": {"surface_energy_J_per_m2": 0.24, "ionisation_energy_eV": 6.67, "electron_affinity_eV": 2.73, "ionisation_energy_hse06_eV": 7.68, "electron_affinity_hse06_eV": 2.22, "gap_at_face_eV": 3.79, "filled_surface_states_above_valence_top_eV": 0.14, "tensile_surface_stress_averaged_over_directions_N_per_m": 0.0, "outer_atoms_move_out_from_slab_middle_A": {"H": -0.02}}, "structure": {"cell": {"a": 6.492, "b": 12.566, "c": 5.933}, "sites": [["Li", "4a", 0, 0, 0], ["N", "4c", 0, 0.2161, 0.25], ["H", "8f", 0, 0.3056, 0.6195], ["H", "8g", 0.186, 0.5408, 0.25], ["H", "8g", 0.2041, 0.4171, 0.25], ["O", "4c", 0, 0.3168, 0.25], ["O", "4c", 0, 0.6476, 0.25], ["O", "8f", 0, 0.1684, 0.066], ["O", "8g", 0.2152, 0.982, 0.25]], "relaxed_in": "r²SCAN+rVV10", "starting_structure": "a measured one from the Crystallography Open Database", "slab": {"atoms": 84, "thickness_A": 17.3, "surface_cell": {"a": 5.93, "b": 7.07, "gamma": 90.0}}}, "ground_state": {"method": "r²SCAN+rVV10", "program": "dft", "energy_above_hull_meV_per_atom": 1, "magnetic_order": "none"}, "notes_on_the_results": {"notes": ["Another cut of this face gives 0.28 J/m².", "The remaining notes are on the crystal's structure and ground state.", "Its volume ends 7% smaller than in the measured structure from which it began. The calculation leaves out thermal and zero-point expansion."]}, "run_times": {"this_property": ["The learned potential PET-OMat, first guess at the structure, which DFT may not use (28 atoms): 17 s on 4 vCPUs (AMD EPYC).", "The learned potential PET-OMat, screening and relaxations of candidate slabs, 4 runs: from 5.5 min (at most 128 atoms, 1 face) to 24 min (at most 128 atoms, 12 faces) on 16 vCPUs (AMD EPYC), summing to 48 min.", "r²SCAN+rVV10 relaxation in a fixed cell, 8 runs (cell with vacuum): from 24 s (56 atoms, 9 k-points, 11 steps) to 68 s (168 atoms, 6 k-points, 7 steps) on 16 vCPUs (AMD EPYC), summing to 5.9 min.", "r²SCAN+rVV10 single point, 13 runs: from 7 s (56 atoms, 30 k-points) to 40 s (168 atoms, 6 k-points, cell with vacuum) on 16 vCPUs (AMD EPYC), summing to 3.6 min.", "r²SCAN+rVV10 single point, 2 runs (28 atoms, 60 k-points): 11 to 14 s each on 4 vCPUs (AMD EPYC).", "r²SCAN+rVV10 single point with band energies, 4 runs (cell with vacuum): from 34 s (84 atoms, 12 k-points, bands at 22 k-points) to 63 s (168 atoms, 6 k-points, bands at 17 k-points) on 16 vCPUs (AMD EPYC), summing to 3.1 min.", "r²SCAN+rVV10 single point with band energies, 2 runs (28 atoms, 36 k-points, bands at 1 k-point): 7 to 9 s each on 4 vCPUs (AMD EPYC).", "HSE06 single point with band energies (28 atoms, 36 k-points, bands at 2 k-points): 18 s on 16 vCPUs (Intel Xeon).", "HSE06 single point, 4 runs (cell with vacuum): from 34 s (56 atoms, 6 k-points) to 69 s (112 atoms, 4 k-points) on 16 vCPUs, summing to 3.3 min.", "Together these used 17 vCPU-hours.", "These runs were for 4 cuts of its faces together."]}}